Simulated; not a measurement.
{"formula": "LaTe2", "space_group": "P4/nmm", "property": "band gap", "method": {"name": "HSE06, without phonons or spin–orbit coupling, but for the values that name the coupling", "program": "dft", "known_error": "In our tests HSE06 closed several narrow gaps, of up to 0.3 eV, and an optical one of 0.75 eV. A zero can also be false where the real crystal has a lower symmetry."}, "notes": ["The calculation keeps the crystal's symmetry, so it could miss a gap that needs orbitals or charges to order, or atoms to pair.", "The remaining notes are on the crystal's structure and ground state.", "A measured crystal that otherwise matches it is reported with a distortion to a lower symmetry, which the calculated one lacks."], "structure": {"origin_choice": 2, "cell": {"a": 4.551, "c": 9.216}, "sites": [["La", "2c", 0.25, 0.25, 0.2731], ["Te", "2a", 0.75, 0.25, 0], ["Te", "2c", 0.25, 0.25, 0.6334]], "relaxed_in": "r²SCAN+rVV10", "starting_structure": "a calculated one from the Materials Project"}, "values": {"band_gap_eV": 0.0, "band_gap_with_spin_orbit_eV": 0.0}, "ground_state": {"method": "r²SCAN+rVV10", "program": "dft", "energy_above_hull_meV_per_atom": 0, "band_gap_eV": 0.0, "band_gap_with_spin_orbit_eV": 0.0, "magnetic_order": "none"}, "notes_on_the_results": {"notes": ["When HSE06 is made self-consistent with spin–orbit coupling, there is still no gap."]}, "run_times": {"this_property": ["HSE06 single point with band energies (6 atoms, 72 k-points, bands at 4 k-points): 60 s on 16 vCPUs (AMD EPYC).", "r²SCAN+SOC single point with band energies (6 atoms, 150 k-points, with a search for the band edges over many further k-points): 9 s on 16 vCPUs (AMD EPYC).", "HSE06+SOC single point with band energies (6 atoms, 72 k-points, bands at 2 k-points): 6.7 min on 16 vCPUs (AMD EPYC).", "r²SCAN single point, 2 runs (6 atoms): 5 s (75 k-points) and 8 s (486 k-points) on 4 vCPUs (AMD EPYC).", "r²SCAN single point with band energies (6 atoms, 216 k-points, bands at 121 k-points): 21 s on 4 vCPUs (AMD EPYC).", "Together these used 2.1 vCPU-hours."]}}